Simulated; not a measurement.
{"formula": "Ni3PtGa4", "space_group": "R3", "property": "plasma frequency and Fermi velocity", "method": {"name": "r²SCAN", "program": "The DFT code and BoltzTraP2 26.3.1", "known_error": "In our tests on 28 metals, its plasma frequencies missed the measured ones by 13% in the median and were mostly too high, most of all in the magnets Fe and FeSn, at 1.7 and 2.6 times the measured."}, "notes": ["BoltzTraP2 interpolated the bands from 342 irreducible k-points. The sums over the Fermi surface are at 300 K, without spin–orbit coupling. The plasma frequency is Drude's, unscreened. All electrons are taken to have one mean free path λ, which isn't calculated. Correlations that make electrons heavier are left out."], "structure": {"cell": {"a": 6.636, "c": 8.178}, "sites": [["Ni", "9b", 0.0235, 0.7622, 0], ["Pt", "3a", 0, 0, 0.5195], ["Ga", "3a", 0, 0, 0.2138], ["Ga", "9b", 0.1039, 0.4044, 0.4398]], "relaxed_in": "r²SCAN", "starting_structure": "a calculated one from the Materials Project"}, "values": {"plasma_frequency_eV": 3.1, "rms_fermi_velocity_1e5_m_per_s": 4.06, "resistivity_times_mean_free_path_1e-16_ohm_m2": 21.6, "lowest_plasma_frequency_eV": 3.08, "highest_plasma_frequency_eV": 3.14, "resistivity_times_mean_free_path_along_best_axis_1e-16_ohm_m2": 21.2, "resistivity_times_mean_free_path_along_worst_axis_1e-16_ohm_m2": 21.9}, "ground_state": {"method": "r²SCAN", "program": "dft", "energy_above_hull_meV_per_atom": 16, "magnetic_order": "none"}, "notes_on_the_results": {"notes": ["The plasma frequency is 3.08 eV in the ab plane and 3.14 along c, with a root mean square of 3.10. On their own k-mesh, these sums have 0.29 states per eV and atom at the Fermi level.", "The resistivity times λ is 21.9 × 10⁻¹⁶ Ω m² in the ab plane and 21.2 along c, with a harmonic mean of 21.6."]}, "run_times": {"this_property": ["r²SCAN single point with band energies (8 atoms, 432 k-points, bands at 120 k-points): 29 s on 4 vCPUs (AMD EPYC).", "r²SCAN single point with band energies, 2 runs (8 atoms, 432 k-points): 14 s (bands at 342 k-points) and 21 s (bands at 320 k-points) on 16 vCPUs (AMD EPYC).", "BoltzTraP2, band interpolation and Boltzmann transport, 2 runs (8 atoms, 4 bands): 3 s (120 irreducible k-points) and 3 s (342 irreducible k-points) on 4 vCPUs (Intel Xeon).", "Together these used 12 vCPU-minutes."]}}